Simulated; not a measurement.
{"formula": "TaMnFeGe", "space_group": "F-43m", "property": "Mössbauer parameters", "of": {"nucleus": "57Fe"}, "method": {"name": "r²SCAN", "program": "dft", "known_error": "In our tests its isomer shifts missed 37 measured ones by 0.07 mm/s on average, and its splittings were typically a quarter off, but far more in FeSi, FeP and FeSe and where d orbitals are nearly degenerate."}, "notes": ["The parameters are for atoms at rest. Velocities are for the γ ray of 14.41 keV.", "The isomer shift is against α-iron, at room temperature, from the density at the nucleus by a straight line that is fitted to the measured shifts of 37 sites.", "The values leave out spin–orbit coupling.", "The remaining notes are on the crystal's structure and ground state.", "r²SCAN puts the magnetic metals Cr, Fe and Co too low in energy beside many of their compounds, so one that has been made can seem unstable, most of all where that element is among its competing phases.", "In an intermetallic compound, boride, carbide or silicide of a transition metal, the gap in r²SCAN can be too wide as well as too narrow."], "values": {"sites": {"Fe": {"isomer_shift_mm_per_s": 0.24, "quadrupole_splitting_mm_per_s": 0}}}, "structure": {"cell": {"a": 5.872}, "sites": [["Ta", "4a", 0, 0, 0], ["Mn", "4c", 0.25, 0.25, 0.25], ["Fe", "4d", 0.75, 0.75, 0.75], ["Ge", "4b", 0.5, 0.5, 0.5]], "relaxed_in": "r²SCAN", "starting_structure": "a calculated one from the Open Quantum Materials Database"}, "ground_state": {"method": "r²SCAN", "program": "dft", "energy_above_hull_meV_per_atom": 171, "magnetic_order": "none"}, "notes_on_the_results": {"notes": ["By Löwdin's projections, Fe's d orbitals hold 7.07 electrons. These counts move charge from anions to cations, so they compare only between sites with like neighbours, and to about 0.03 electron."]}, "run_times": {"this_property": ["r²SCAN single point with electric field gradients (4 atoms, 9×9×9 k-mesh): 6 s on 4 vCPUs (AMD EPYC).", "r²SCAN single point (4 atoms, 9×9×9 k-mesh): 6 s on 4 vCPUs (AMD EPYC).", "Together these used 48 vCPU-seconds."]}}